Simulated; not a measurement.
{"formula": "Ba7SrTi8O24", "space_group": "I4mm", "property": "band gap", "method": {"name": "HSE06, without phonons or spin–orbit coupling, but for the values that name the coupling", "program": "dft", "known_error": "In our tests on 25 oxides of early transition metals to which it gave 2 to 4 eV, HSE06 missed the measured gap, mostly an edge of absorption, by 0.4 eV on average, and was usually too wide."}, "notes": ["Whether the gap is direct is left open, since the calculated cell is nearly 8 copies of a smaller one, whose bands it folds together."], "structure": {"cell": {"a": 7.928, "c": 16.353}, "sites": [["Ba", "2a", 0, 0, 0], ["Ba", "2a", 0, 0, 0.2486], ["Ba", "2a", 0, 0, 0.4981], ["Ba", "4b", 0, 0.5, 0.2488], ["Ba", "4b", 0, 0.5, 0.499], ["Sr", "2a", 0, 0, 0.7528], ["Ti", "8c", 0.2482, 0.2482, 0.6292], ["Ti", "8c", 0.2489, 0.2489, 0.8774], ["O", "8c", 0.2455, 0.2455, 0.7406], ["O", "8c", 0.2494, 0.2494, 0.9894], ["O", "8d", 0.2466, 0, 0.8671], ["O", "8d", 0.2481, 0, 0.6189], ["O", "8d", 0.251, 0, 0.1201], ["O", "8d", 0.2511, 0, 0.3679]], "relaxed_in": "r²SCAN", "starting_structure": "an ordered model of a disordered alloy, made by putting other elements into a structure from the Materials Project or the Crystallography Open Database and relaxing it with the learned potential PET-OMat"}, "values": {"band_gap_eV": 3.32, "gap_type": null, "least_direct_gap_eV": null, "band_gap_with_spin_orbit_eV": 3.32}, "ground_state": {"method": "r²SCAN", "program": "dft", "energy_above_hull_meV_per_atom": 4, "band_gap_eV": 2.24, "magnetic_order": "none"}, "notes_on_the_results": {"notes": ["Spin–orbit coupling doesn't change the gap in r²SCAN on this structure, and so is taken not to change HSE06's."]}, "run_times": {"this_property": ["HSE06 single point with band energies (40 atoms, 16 k-points, bands at 4 k-points): 92 s on 16 vCPUs (AMD EPYC).", "r²SCAN+SOC single point with band energies (40 atoms, 16 k-points, with a search for the band edges over many further k-points): 2.4 min on 16 vCPUs (AMD EPYC).", "Together these used 62 vCPU-minutes.", "Of these, the runs added for a study of the band edges with spin–orbit coupling (methods run: r²SCAN+SOC) used 38 vCPU-minutes.", "A calculation may also rest on runs that weren't added for it."]}}